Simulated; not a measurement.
{"formula": "SrCa3Au", "space_group": "P2_1/m", "property": "Bader charges", "method": {"name": "r²SCAN, with Bader's analysis of the density", "program": "our DFT code", "known_error": "In our tests on over 100 crystals, our DFT code's and VASP's mean charges of an element differed by 0.01 e in the median, and by about 0.3 e at most, in perchlorates, where our DFT code's match a calculation with all the electrons."}, "notes": ["Sites are numbered by element in the order of the structure's list, and are given only where an element's atoms differ by 0.05 e or more.", "A Bader charge is not an oxidation state: in a salt it's usually smaller, and in an alloy it also counts how the atoms share the space.", "Our own script averages the atoms' charges, and gives any maximum of the density on a bond between two like atoms of a non-metal or metalloid to those atoms.", "Electrons between the atoms, as in an electride, count as an atom's unless the density has a maximum there.", "The values leave out spin–orbit coupling."], "caution": "The crystal's structure or ground state is in some doubt; see the notes after the results.", "values": {"mean_charges_e": {"Sr": 0.95, "Ca": 0.7, "Au": -3.06}, "charges_of_unlike_sites_e": {"Ca1": 0.93, "Ca2": 0.59}, "mean_basin_volumes_Å3": {"Sr": 33.0, "Ca": 31.8, "Au": 65.9}}, "structure": {"cell": {"a": 6.023, "b": 8.337, "c": 7.85, "beta": 99.39}, "sites": [["Sr", "2e", 0.0274, 0.25, 0.082], ["Ca", "2e", 0.9211, 0.25, 0.5605], ["Ca", "4f", 0.4624, 0.0209, 0.7457], ["Au", "2e", 0.386, 0.25, 0.4506]], "relaxed_in": "r²SCAN", "starting_structure": "a calculated one from the Alexandria database"}, "ground_state": {"method": "r²SCAN", "program": "our DFT code", "energy_above_hull_meV_per_atom": 50, "magnetic_order": "none"}, "notes_on_the_results": {"notes": ["The remaining notes are on the crystal's structure and ground state.", "Another structure of this formula, one from Alexandria in space group Cm, lies 17 meV per atom below the crystal."]}, "run_times": {"this_property": ["Our DFT code, r²SCAN single point with Bader charges (10 atoms, 240 k-points): 20 s on 16 vCPUs (Intel Xeon)."]}}